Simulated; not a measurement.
{"subject": "A step of wet etching: the Si–N bond of Si(CH₂SiH₃)(OH)₂–NHSiH₃, attacked in water by water, helped by H₃PO₄, with 3 further water molecules", "context": "The cluster is a free molecule that stands for one site of SiCN, with no lattice to hold it. The etchant is met in hot phosphoric acid. Clusters and etchants are crossed systematically, so this needn't be a workable etch, and one step's rate isn't a film's etch rate.", "cluster_smiles": "O[Si:1](O)(C[SiH3])[NH:2][SiH3]", "etchant_smiles": "[OH2:3].OP(O)(O)=O", "numbered_atoms": "1 is the centre, 2 leaves it, and 3 or an atom like it attacks. Protons on N, O, S and halogens are free to move, so the names are of the starting forms.", "total_charge": 0, "method": {"search": "A learned potential (OrbMol-v2), with a correction for the solvent that we fitted to DFT, searched at random for the complexes, intermediates and saddles, with protons passing directly or by way of the other molecules. It kept only paths on which the named etchant breaks the named bond, though a water may bind the centre too, and which leave the cluster's other bonds whole. So an attack by another of the molecules, on another bond or on a capping group may be faster. Most of that search ran on a quicker network that we taught to copy the potential, which then refined the lowest. All structures are closed shells, so no path by way of radicals, or of the solid's own electrons and holes, was searched.", "structures_and_vibrations": "B3LYP-D4 in PySCF, in a C-PCM continuum of water with SMD's radii (but at least 2 Å for metals), then converged the lowest candidates, followed each saddle downhill to both its ends by relaxations in short steps, and gave the vibrations, by differences of its forces. Its basis is def2-SVP on H to F, and def2-TZVP on heavier atoms without the main groups' f functions, with diffuse functions on N, chalcogens and halogens. Every structure, vibration and energy here is from DFT or beyond. ", "energies": "Final energies are single points by PySCF, in the def2-TZVPD basis with density fitting, in SMD's continuum of water at 25 °C, with SMD18's radii for Br and I and at least 2 Å for each metal. Elements past Kr have def2's scalar-relativistic core potentials, and there is no other relativity, no spin–orbit coupling and no counterpoise correction. The second continuum is C-PCM, with 1.2 times the van der Waals radii (1.32 Å for H, and at least 2.4 Å for metals) and no surface tensions. The values in a vacuum are on the same structures. There most ions with two or more negative charges don't bind their last electrons, which only the basis holds in. CCSD(T) is a composite estimate of its basis limit in a vacuum, with ωB97M-V's solvation energy added: Hartree–Fock in quadruple zeta, MP2's correlation extrapolated from triple and quadruple zeta (both by PySCF), and Psi4's DLPNO-CCSD(T) less its local MP2 in triple zeta, with its normal cut-offs, but for a tight one on pairs and looser ones on triples. The bases are jun-cc-pV(n+d)Z for H, B to F and Al to Cl, cc-pwCVnZ for the d block, and aug-cc-pwCVnZ less its highest diffuse shell for the heavier p block, with core potentials from Cu on. The d block's outer cores and the heavier p block's d shells are correlated, and other cores are frozen. On 14 small reactions of ours, the local approximation was 0.014 eV (0.6% of their mean size) from canonical CCSD(T) on average, and at most 0.04 eV (3%), and bound every complex a little too weakly.", "charges_and_bond_orders": "Charges, Wiberg's bond orders (both in intrinsic atomic orbitals) and frontier levels are ωB97M-V's in SMD. Atoms are numbered by their lines in that point's own structure, and angles are in degrees.", "free_energies": "A free energy adds to each method's energy the zero-point and thermal terms of a rigid rotor and harmonic oscillator, with Grimme's free-rotor entropy for soft modes, at 1 mol/L. Each state is the lowest arrangement that was found for it, with no symmetry number or entropy of conformers, so values are for one bond. Changes of conformer and of hydrogen bonds, the moves of protons away from an intermediate's centre or within the reactants' and products' complexes, and a metal's uptake of water are all taken to be fast.", "barriers_and_rates": "The barrier is the largest rise in free energy along the path, from the separate reactants, their complex, or any intermediate that is reached before that rise's top. B3LYP-D4, with estimated thermal terms, judges which minima off the path are so reached. But where such a minimum seemed deep enough to raise the barrier, and its way in lay within about 30 kJ/mol of that top, ωB97M-V at 25 °C settles it for all methods. Every method's barrier is along the path that is lowest by ωB97M-V, which needn't be its own lowest. Rates are Eyring's, with no tunnelling or recrossing. The continuum is that of pure water at 25 °C at every temperature, which is a rough stand-in for a hot or concentrated bath, and its own entropy is counted in the energy. Bringing molecules together costs a gas's entropy here, so a barrier from the separate reactants probably grows too fast with temperature, by roughly 15 kJ/mol in 100 K, and these rates give no reliable activation energy."}, "known_errors": "These calculations missed their check against measurements, in every method. On 31 measured rates of molecules in water, ωB97M-V's barriers are 13 kJ/mol (17%) off on average, which is over a hundredfold in rate. It orders 49 of 53 clearly different pairs of molecules' rates rightly, but its differences are about as far off as the measured ones are large. Against 19 etch rates of Si, Ge and their compounds, each taken as one site's barrier, it's 27 kJ/mol (30%) off, and orders only 16 of 21 clear pairs rightly, so it doesn't predict selectivities. Its 22 activation energies are 30 kJ/mol (51%) too low on average. No molecule tested an oxidation, fluoride's attack on Si, or any bond of Si or Ge but Si–O, and nothing tested HfO₂, ZrO₂, a low-k film or any III–V compound but AlN. For Si–N bonds, ωB97M-V's barriers are 38 kJ/mol (40%) too low on average against six etch rates of silicon nitride, and they wrongly make it faster than silica in dilute HF. Water's own path also runs in such a bath, so a barrier above water's doesn't mean that this etchant slows the step. In our own tests, three new searches in place of the one, with an earlier and less thorough way of following them up, moved 102 barriers by 4 kJ/mol (6%) on average, 13 of them by over 10, and by at most 26. Converging and vibrating the structures again in a triple-zeta basis on every atom moved 21 smaller cases' barriers by 1.2 kJ/mol (1.4%) on average, and by at most 4. The forces leave out the grid's response. Adding it, on a finer grid, moved 34 structures' free energies by 0.3 kJ/mol on average (0.4% of a typical barrier), and by at most 3.", "separate_reactants": {"about": "The zero of every level is the cluster alone at 1 mol/L, and the etchant together with its waters at 1 mol/L, each in the continuum.", "cluster": {"centre": "Si2", "centre's_charge": 1.8, "centre's_neighbours": [{"atoms": "Si2–N6", "group": "NH(Si), which leaves", "length_ang": 1.714, "bond_order": 0.77, "charge": -1.21, "hydrogen_bonds_accepted": 0}, {"atoms": "Si2–O1", "group": "OH", "length_ang": 1.656, "bond_order": 0.73, "charge": -0.91, "hydrogen_bonds_accepted": 0, "angle_from_the_leaving_atom": 102}, {"atoms": "Si2–O3", "group": "OH", "length_ang": 1.655, "bond_order": 0.76, "charge": -0.91, "hydrogen_bonds_accepted": 0, "angle_from_the_leaving_atom": 111}, {"atoms": "Si2–C4", "group": "CH₂(Si)", "length_ang": 1.851, "bond_order": 0.77, "charge": -1.14, "angle_from_the_leaving_atom": 115}], "highest_filled_eV": -9.756, "lowest_empty_eV": 0.785}, "etchant_with_its_waters": {"molecules": "H₃PO₄ + 4 H₂O", "highest_filled_eV": -11.133}}, "mechanism": "associative: the centre takes a new group, and the bond breaks afterwards", "lowest_path_found": [{"point": "the reactants' complex", "molecules": "Si₃CH₁₂NO₂⁺ + H₂PO₄⁻ + 4 H₂O", "free_energy_at_25_C_kJ_per_mol": {"ωB97M-V": 28.4, "PBE0-D3(BJ)": 16.0, "r²SCAN-D4": 17.2, "LC-ωPBE-D3(BJ)": 23.7, "ωB97M-V in C-PCM": 30.4}, "energy_without_thermal_terms_by_ωB97M-V_kJ_per_mol": -45.6, "centre": "Si2", "centre's_charge": 1.8, "centre's_neighbours": [{"atoms": "Si2–N6", "group": "NH₂(Si), which leaves", "length_ang": 1.836, "bond_order": 0.57, "charge": -0.98, "hydrogen_bonds_accepted": 0}, {"atoms": "Si2–O1", "group": "OH", "length_ang": 1.635, "bond_order": 0.77, "charge": -0.89, "hydrogen_bonds_accepted": 1, "angle_from_the_leaving_atom": 104}, {"atoms": "Si2–O3", "group": "OH", "length_ang": 1.617, "bond_order": 0.84, "charge": -0.91, "hydrogen_bonds_accepted": 0, "angle_from_the_leaving_atom": 107}, {"atoms": "Si2–C4", "group": "CH₂(Si)", "length_ang": 1.834, "bond_order": 0.83, "charge": -1.12, "angle_from_the_leaving_atom": 109}]}, {"point": "saddle 1", "what": "Between the two ends of its descents, Si2–O14 forms.", "unstable_mode_per_cm": "76i", "that_mode_mostly_changes": ["Si2–O14"], "free_energy_at_25_C_kJ_per_mol": {"ωB97M-V": 41.8, "PBE0-D3(BJ)": 43.8, "r²SCAN-D4": 38.7, "LC-ωPBE-D3(BJ)": 42.4, "ωB97M-V in C-PCM": 45.5}, "energy_without_thermal_terms_by_ωB97M-V_kJ_per_mol": -33.9, "centre": "Si2", "centre's_charge": 1.76, "centre's_neighbours": [{"atoms": "Si2–N6", "group": "NH₂(Si), which leaves", "length_ang": 1.914, "bond_order": 0.48, "charge": -0.93, "hydrogen_bonds_accepted": 0}, {"atoms": "Si2–O1", "group": "OH", "length_ang": 1.63, "bond_order": 0.8, "charge": -0.92, "hydrogen_bonds_accepted": 0, "angle_from_the_leaving_atom": 93}, {"atoms": "Si2–O3", "group": "OH", "length_ang": 1.628, "bond_order": 0.79, "charge": -0.92, "hydrogen_bonds_accepted": 0, "angle_from_the_leaving_atom": 94}, {"atoms": "Si2–C4", "group": "CH₂(Si)", "length_ang": 1.851, "bond_order": 0.8, "charge": -1.11, "angle_from_the_leaving_atom": 99}, {"atoms": "Si2–O14", "group": "OH₂", "length_ang": 2.385, "bond_order": 0.19, "charge": -0.74, "hydrogen_bonds_accepted": 0, "angle_from_the_leaving_atom": 177}], "other_imaginary_modes_counted_as_real_per_cm": ["19i"]}, {"point": "intermediate 1", "what": "an adduct", "molecules": "Si₃CH₁₄NO₃⁺ + H₂PO₄⁻ + 3 H₂O", "free_energy_at_25_C_kJ_per_mol": {"ωB97M-V": 31.1, "PBE0-D3(BJ)": 27.4, "r²SCAN-D4": 25.4, "LC-ωPBE-D3(BJ)": 26.6, "ωB97M-V in C-PCM": 34.2}, "energy_without_thermal_terms_by_ωB97M-V_kJ_per_mol": -49.0, "centre": "Si2", "centre's_charge": 1.74, "centre's_neighbours": [{"atoms": "Si2–N6", "group": "NH₂(Si), which leaves", "length_ang": 2.03, "bond_order": 0.4, "charge": -0.93, "hydrogen_bonds_accepted": 0}, {"atoms": "Si2–O1", "group": "OH₂", "length_ang": 1.871, "bond_order": 0.45, "charge": -0.73, "hydrogen_bonds_accepted": 0, "angle_from_the_leaving_atom": 173}, {"atoms": "Si2–O3", "group": "OH", "length_ang": 1.68, "bond_order": 0.69, "charge": -0.86, "hydrogen_bonds_accepted": 1, "angle_from_the_leaving_atom": 84}, {"atoms": "Si2–C4", "group": "CH₂(Si)", "length_ang": 1.864, "bond_order": 0.78, "charge": -1.11, "angle_from_the_leaving_atom": 92}, {"atoms": "Si2–O8", "group": "OH", "length_ang": 1.65, "bond_order": 0.77, "charge": -0.92, "hydrogen_bonds_accepted": 0, "angle_from_the_leaving_atom": 87}]}, {"point": "saddle 2", "what": "Between the two ends of its descents, H31 moves from O1 to O11.", "unstable_mode_per_cm": "637i", "that_mode_mostly_changes": ["O1–H31", "O11–H31"], "free_energy_at_25_C_kJ_per_mol": {"ωB97M-V": 27.7, "PBE0-D3(BJ)": 25.0, "r²SCAN-D4": 16.9, "LC-ωPBE-D3(BJ)": 24.7, "ωB97M-V in C-PCM": 28.9}, "energy_without_thermal_terms_by_ωB97M-V_kJ_per_mol": -47.2, "note": "By ωB97M-V, with the thermal terms, it lies under a neighbouring minimum, and so is no barrier from that side.", "centre": "Si2", "centre's_charge": 1.74, "centre's_neighbours": [{"atoms": "Si2–N6", "group": "NH₂(Si), which leaves", "length_ang": 2.066, "bond_order": 0.37, "charge": -0.94, "hydrogen_bonds_accepted": 0}, {"atoms": "Si2–O1", "group": "OH", "length_ang": 1.819, "bond_order": 0.5, "charge": -0.79, "hydrogen_bonds_accepted": 1, "angle_from_the_leaving_atom": 173}, {"atoms": "Si2–O3", "group": "OH", "length_ang": 1.683, "bond_order": 0.69, "charge": -0.86, "hydrogen_bonds_accepted": 1, "angle_from_the_leaving_atom": 83}, {"atoms": "Si2–C4", "group": "CH₂(Si)", "length_ang": 1.868, "bond_order": 0.78, "charge": -1.1, "angle_from_the_leaving_atom": 91}, {"atoms": "Si2–O8", "group": "OH", "length_ang": 1.658, "bond_order": 0.75, "charge": -0.93, "hydrogen_bonds_accepted": 0, "angle_from_the_leaving_atom": 85}], "other_changing_bonds": [{"atoms": "O1–H31", "length_ang": 1.223, "bond_order": 0.4}, {"atoms": "O11–H31", "length_ang": 1.188, "bond_order": 0.44}]}, {"point": "intermediate 2", "what": "an adduct", "molecules": "Si₃CH₁₃NO₃ + H₃PO₄ + 3 H₂O", "free_energy_at_25_C_kJ_per_mol": {"ωB97M-V": 24.8, "PBE0-D3(BJ)": 21.6, "r²SCAN-D4": 16.4, "LC-ωPBE-D3(BJ)": 21.4, "ωB97M-V in C-PCM": 24.7}, "energy_without_thermal_terms_by_ωB97M-V_kJ_per_mol": -49.6, "centre": "Si2", "centre's_charge": 1.74, "centre's_neighbours": [{"atoms": "Si2–N6", "group": "NH₂(Si), which leaves", "length_ang": 2.12, "bond_order": 0.34, "charge": -0.94, "hydrogen_bonds_accepted": 0}, {"atoms": "Si2–O1", "group": "OH", "length_ang": 1.772, "bond_order": 0.56, "charge": -0.85, "hydrogen_bonds_accepted": 1, "angle_from_the_leaving_atom": 172}, {"atoms": "Si2–O3", "group": "OH", "length_ang": 1.688, "bond_order": 0.68, "charge": -0.86, "hydrogen_bonds_accepted": 1, "angle_from_the_leaving_atom": 82}, {"atoms": "Si2–C4", "group": "CH₂(Si)", "length_ang": 1.872, "bond_order": 0.77, "charge": -1.1, "angle_from_the_leaving_atom": 90}, {"atoms": "Si2–O8", "group": "OH", "length_ang": 1.662, "bond_order": 0.74, "charge": -0.93, "hydrogen_bonds_accepted": 0, "angle_from_the_leaving_atom": 84}]}, {"point": "saddle 3", "what": "Between the two ends of its descents, Si2–N6 breaks.", "unstable_mode_per_cm": "131i", "that_mode_mostly_changes": ["Si2–N6"], "free_energy_at_25_C_kJ_per_mol": {"ωB97M-V": 27.0, "PBE0-D3(BJ)": 25.9, "r²SCAN-D4": 20.4, "LC-ωPBE-D3(BJ)": 26.9, "ωB97M-V in C-PCM": 26.1}, "energy_without_thermal_terms_by_ωB97M-V_kJ_per_mol": -46.5, "centre": "Si2", "centre's_charge": 1.77, "centre's_neighbours": [{"atoms": "Si2–N6", "group": "NH₂(Si), which leaves", "length_ang": 2.417, "bond_order": 0.2, "charge": -0.97, "hydrogen_bonds_accepted": 0}, {"atoms": "Si2–O1", "group": "OH", "length_ang": 1.73, "bond_order": 0.61, "charge": -0.86, "hydrogen_bonds_accepted": 1, "angle_from_the_leaving_atom": 171}, {"atoms": "Si2–O3", "group": "OH", "length_ang": 1.679, "bond_order": 0.68, "charge": -0.87, "hydrogen_bonds_accepted": 1, "angle_from_the_leaving_atom": 78}, {"atoms": "Si2–C4", "group": "CH₂(Si)", "length_ang": 1.856, "bond_order": 0.79, "charge": -1.1, "angle_from_the_leaving_atom": 85}, {"atoms": "Si2–O8", "group": "OH", "length_ang": 1.645, "bond_order": 0.77, "charge": -0.91, "hydrogen_bonds_accepted": 0, "angle_from_the_leaving_atom": 81}]}, {"point": "the products' complex", "molecules": "Si₂CH₈O₃ + H₂PO₄⁻ + SiH₆N⁺ + 3 H₂O", "free_energy_at_25_C_kJ_per_mol": {"ωB97M-V": -30.8, "PBE0-D3(BJ)": -36.2, "r²SCAN-D4": -41.5, "LC-ωPBE-D3(BJ)": -32.8, "ωB97M-V in C-PCM": -31.8}, "energy_without_thermal_terms_by_ωB97M-V_kJ_per_mol": -105.1, "centre": "Si2", "centre's_charge": 1.83, "centre's_neighbours": [{"atoms": "Si2–N6", "group": "NH₃(Si), which leaves", "length_ang": 3.882, "bond_order": 0, "charge": -0.79, "hydrogen_bonds_accepted": 0}, {"atoms": "Si2–O1", "group": "OH", "length_ang": 1.653, "bond_order": 0.73, "charge": -0.91, "hydrogen_bonds_accepted": 1}, {"atoms": "Si2–O3", "group": "OH", "length_ang": 1.666, "bond_order": 0.7, "charge": -0.89, "hydrogen_bonds_accepted": 1}, {"atoms": "Si2–C4", "group": "CH₂(Si)", "length_ang": 1.844, "bond_order": 0.79, "charge": -1.13}, {"atoms": "Si2–O8", "group": "OH", "length_ang": 1.631, "bond_order": 0.8, "charge": -0.93, "hydrogen_bonds_accepted": 0}]}], "barrier": {"at_25_C_kJ_per_mol": {"ωB97M-V": 41.8, "PBE0-D3(BJ)": 43.8, "r²SCAN-D4": 38.7, "LC-ωPBE-D3(BJ)": 42.4, "ωB97M-V in C-PCM": 45.5}, "range_over_the_methods_kJ_per_mol": 6.8, "that_range_as_percent_of_ωB97M-V's_barrier": 16, "by_ωB97M-V_it_runs": "from the separate reactants to saddle 1", "its_parts_by_ωB97M-V_kJ_per_mol": {"energy_in_a_vacuum": -47.1, "the_continuum": 13.2, "zero_point_energy": 16.8, "thermal_enthalpy": -2.4, "minus_T_times_entropy": 61.2}, "the_same_rise_by_the_structures'_B3LYP-D4_kJ_per_mol": 42.9}, "rates": [{"celsius": 25, "barrier_by_ωB97M-V_kJ_per_mol": 41.8, "log10_of_the_rate_per_second_with_1_mol_per_L_of_etchant": {"ωB97M-V": 5.5, "PBE0-D3(BJ)": 5.1, "r²SCAN-D4": 6.0, "LC-ωPBE-D3(BJ)": 5.4, "ωB97M-V in C-PCM": 4.8}, "log10_of_the_dilute_rate_constant_from_the_separate_reactants_by_ωB97M-V_L_per_mol_s": 5.5}, {"celsius": 80, "barrier_by_ωB97M-V_kJ_per_mol": 53.5, "log10_of_the_rate_per_second_with_1_mol_per_L_of_etchant": {"ωB97M-V": 4.9, "PBE0-D3(BJ)": 4.6, "r²SCAN-D4": 5.4, "LC-ωPBE-D3(BJ)": 4.8, "ωB97M-V in C-PCM": 4.4}}, {"celsius": 160, "barrier_by_ωB97M-V_kJ_per_mol": 70.8, "log10_of_the_rate_per_second_with_1_mol_per_L_of_etchant": {"ωB97M-V": 4.4, "PBE0-D3(BJ)": 4.2, "r²SCAN-D4": 4.8, "LC-ωPBE-D3(BJ)": 4.3, "ωB97M-V in C-PCM": 4.0}}], "net_reaction": {"about": "That bond's reaction with the neutral reagent, between separate molecules in the continuum with no explicit water, each at 1 mol/L but for water, which is pure. Against eight measured equilibria, ωB97M-V's net reactions are 28 kJ/mol (109%) too favourable for the four in which HF replaces a borate's OH, and 6 (47%) off on average for the rest.", "smiles": "O + O[Si](O)(C[SiH3])N[SiH3] >> N[SiH3] + O[Si](O)(O)C[SiH3]", "free_energy_at_25_C_kJ_per_mol": {"ωB97M-V": -37.4, "PBE0-D3(BJ)": -34.0, "r²SCAN-D4": -40.1, "LC-ωPBE-D3(BJ)": -32.0, "CCSD(T)": -36.2, "ωB97M-V in C-PCM": -41.6}, "energy_without_thermal_terms_by_ωB97M-V_kJ_per_mol": -22.0}, "starts_in_the_search": 10554, "series": ["Si(OH)₂R–NHSiH₃, in which what changes is the group R on the centre", "Si(CH₂SiH₃)(OH)₂–NHSiH₃ with each etchant"], "structures_ang": {"the separate cluster": ["O 1.724 0.617 -0.516", "Si 0.727 -0.699 -0.399", "O 1.477 -2.098 -0.866", "C -0.741 -0.536 -1.515", "Si -1.819 0.973 -1.259", "N 0.370 -0.731 1.277", "Si 0.544 0.531 2.450", "H 1.904 0.996 -1.389", "H 2.237 -2.396 -0.343", "H -1.373 -1.432 -1.381", "H -0.397 -0.545 -2.565", "H -2.964 0.970 -2.208", "H -1.047 2.224 -1.479", "H -2.369 1.009 0.122", "H -0.027 -1.601 1.632", "H 0.018 1.818 1.931", "H -0.223 0.139 3.658", "H 1.958 0.762 2.850"], "the reactants' complex": ["O 1.079 1.020 0.435", "Si 1.230 -0.583 0.150", "O 1.492 -0.864 -1.420", "C 2.471 -1.419 1.210", "Si 4.217 -0.718 1.197", "N -0.432 -1.261 0.535", "Si -0.756 -3.049 0.508", "O 0.602 1.736 2.897", "O -3.140 2.373 -1.793", "P -2.287 1.611 -0.693", "O -0.908 2.428 -0.734", "O -2.013 0.181 -1.132", "O -2.969 1.755 0.635", "O -0.382 -0.083 -3.195", "O -1.695 0.329 2.572", "O -1.906 2.122 -4.139", "H 0.978 1.329 1.394", "H 0.855 -0.562 -2.126", "H 2.528 -2.484 0.925", "H 2.105 -1.384 2.253", "H 4.776 -0.727 -0.178", "H 5.095 -1.536 2.071", "H 4.216 0.679 1.699", "H -0.765 -0.859 1.443", "H -2.220 -3.206 0.602", "H -0.059 -3.631 1.670", "H -0.221 -3.554 -0.769", "H -0.257 1.245 2.954", "H 1.187 1.313 3.544", "H -2.720 2.324 -2.706", "H -0.143 1.944 -0.324", "H -1.096 -0.781 -0.151", "H -0.617 -0.843 -3.750", "H -1.076 -0.047 -2.476", "H -2.308 0.044 3.266", "H -2.234 0.852 1.919", "H -1.261 1.405 -3.946", "H -1.367 2.900 -4.349"], "saddle 1": ["O 1.348 0.383 -0.793", "Si 0.995 1.027 0.661", "O -0.459 0.741 1.336", "C 2.373 1.618 1.747", "Si 4.048 1.688 0.905", "N 0.472 2.700 -0.109", "Si -1.200 2.709 -0.846", "O -4.000 0.044 0.274", "O -2.370 -3.715 0.081", "P -1.308 -2.510 -0.020", "O -1.344 -2.019 -1.526", "O -1.836 -1.459 0.924", "O 0.089 -3.008 0.241", "O 1.548 -1.112 1.559", "O 2.024 -2.130 -1.455", "O -3.503 -0.741 -2.274", "H 1.651 -0.551 -0.941", "H -0.939 -0.128 1.216", "H 2.460 0.972 2.633", "H 2.135 2.633 2.109", "H 4.484 0.329 0.491", "H 3.992 2.549 -0.305", "H 5.073 2.246 1.825", "H 1.173 2.978 -0.808", "H -1.423 1.399 -1.476", "H -2.144 2.999 0.245", "H -1.196 3.793 -1.852", "H -3.825 -0.418 -1.392", "H -4.792 -0.335 0.682", "H 0.519 3.438 0.608", "H -2.192 -1.555 -1.824", "H -3.249 -0.522 0.588", "H 1.035 -1.847 1.137", "H 2.477 -1.356 1.432", "H 1.347 -2.582 -0.893", "H 2.879 -2.434 -1.115", "H -2.148 -4.488 -0.465", "H -4.195 -1.336 -2.600"], "intermediate 1": ["O -0.311 -0.134 -1.481", "Si 0.798 -0.573 -0.040", "O 1.915 0.548 -0.603", "C 0.861 -2.374 -0.519", "Si -0.233 -3.500 0.507", "N 2.123 -0.841 1.474", "Si 3.879 -0.816 1.066", "O -0.281 -0.095 1.114", "O -2.861 3.796 -0.684", "P -1.618 2.852 -0.324", "O -0.948 2.336 -1.574", "O -2.159 1.797 0.607", "O -0.649 3.852 0.441", "O -4.044 0.035 -0.187", "O -2.551 -1.349 -1.951", "O 1.806 2.964 0.783", "H 1.918 -0.086 2.140", "H 1.804 0.848 -1.518", "H 1.889 -2.760 -0.426", "H 0.572 -2.498 -1.575", "H -1.668 -3.150 0.354", "H 0.121 -3.394 1.948", "H -0.056 -4.917 0.095", "H 1.879 -1.696 1.989", "H 4.068 -1.499 -0.228", "H 4.321 0.589 1.035", "H 4.590 -1.556 2.134", "H -1.153 -0.677 -1.648", "H -1.028 0.508 0.876", "H -2.662 4.490 -1.336", "H -0.578 0.854 -1.559", "H 1.976 2.757 1.715", "H -4.774 0.528 -0.591", "H -3.389 0.725 0.098", "H -3.166 -0.889 -1.316", "H 0.289 3.502 0.578", "H 1.903 2.106 0.310", "H -2.582 -2.286 -1.704"], "saddle 2": ["O -0.161 -0.277 -1.287", "Si 0.948 -0.685 0.097", "O 2.008 0.525 -0.397", "C 1.149 -2.476 -0.395", "Si -0.107 -3.615 0.402", "N 2.302 -0.915 1.641", "Si 4.048 -0.808 1.228", "O -0.141 -0.315 1.292", "O -2.898 3.343 -0.872", "P -1.676 2.532 -0.293", "O -0.794 2.041 -1.458", "O -2.125 1.401 0.595", "O -0.903 3.661 0.487", "O -2.982 -0.586 -1.094", "O -4.439 1.597 -2.105", "O 1.545 2.911 1.054", "H 2.061 -0.179 2.315", "H 1.880 0.864 -1.296", "H 2.147 -2.869 -0.141", "H 1.035 -2.570 -1.487", "H -1.495 -3.192 0.081", "H 0.046 -3.618 1.880", "H 0.069 -5.012 -0.077", "H 2.086 -1.789 2.133", "H 4.263 -1.432 -0.091", "H 4.436 0.614 1.245", "H 4.806 -1.555 2.259", "H -1.029 -0.733 -1.301", "H -0.917 0.241 1.038", "H -3.538 2.739 -1.372", "H -0.470 0.900 -1.401", "H 1.649 2.686 1.992", "H -2.759 0.029 -0.353", "H -3.463 -1.323 -0.688", "H -4.008 0.742 -1.865", "H 0.042 3.389 0.738", "H 1.753 2.080 0.568", "H -4.370 1.655 -3.071"], "intermediate 2": ["O -0.001 -0.356 -1.343", "Si 0.988 -0.756 0.072", "O 2.076 0.474 -0.318", "C 1.286 -2.550 -0.373", "Si -0.060 -3.698 0.245", "N 2.275 -0.966 1.743", "Si 4.033 -0.809 1.447", "O -0.160 -0.427 1.227", "O -2.813 3.404 -0.885", "P -1.636 2.524 -0.348", "O -0.839 2.007 -1.595", "O -2.075 1.388 0.525", "O -0.758 3.592 0.386", "O -3.688 -0.364 -0.855", "O -4.642 1.942 -1.984", "O 1.579 2.783 1.137", "H 1.960 -0.242 2.398", "H 1.978 0.822 -1.218", "H 2.244 -2.935 0.009", "H 1.316 -2.645 -1.471", "H -1.395 -3.255 -0.239", "H -0.094 -3.730 1.731", "H 0.162 -5.088 -0.235", "H 2.045 -1.851 2.209", "H 4.381 0.624 1.483", "H 4.758 -1.530 2.521", "H 4.356 -1.426 0.145", "H -0.738 -0.957 -1.528", "H -0.913 0.140 0.939", "H -3.552 2.867 -1.347", "H -0.501 1.025 -1.518", "H 1.581 2.534 2.074", "H -3.119 -0.895 -1.433", "H -3.063 0.172 -0.311", "H -4.365 1.036 -1.686", "H 0.159 3.261 0.698", "H 1.808 1.955 0.649", "H -4.571 1.929 -2.951"], "saddle 3": ["O -0.377 -0.384 -1.443", "Si 0.762 -0.831 -0.221", "O 1.858 0.365 -0.653", "C 1.108 -2.596 -0.683", "Si 2.505 -2.826 -1.911", "N 2.517 -1.138 1.413", "Si 1.990 -1.805 2.956", "O -0.104 -0.551 1.149", "O -2.806 3.553 -0.304", "P -1.611 2.583 -0.039", "O -1.119 2.079 -1.446", "O -1.936 1.429 0.860", "O -0.538 3.562 0.538", "O -3.928 -0.113 -0.283", "O -4.900 2.297 -1.130", "O 1.768 2.537 1.048", "H 3.263 -1.677 0.966", "H 1.662 0.788 -1.504", "H 0.196 -3.008 -1.149", "H 1.325 -3.213 0.201", "H 3.804 -2.417 -1.315", "H 2.280 -2.010 -3.132", "H 2.617 -4.250 -2.321", "H 2.880 -0.186 1.510", "H 1.355 -0.728 3.744", "H 1.045 -2.917 2.710", "H 3.142 -2.344 3.726", "H -1.149 -0.963 -1.540", "H -0.824 0.122 1.064", "H -3.653 3.094 -0.659", "H -0.849 1.093 -1.480", "H 1.802 2.186 1.951", "H -3.527 -0.648 -0.986", "H -3.168 0.333 0.160", "H -4.639 1.362 -0.918", "H 0.373 3.145 0.757", "H 1.869 1.748 0.461", "H -4.992 2.328 -2.095"], "the products' complex": ["O 0.474 1.248 -1.655", "Si 1.628 0.188 -1.130", "O 2.221 0.752 0.322", "C 2.958 -0.021 -2.390", "Si 3.839 1.529 -2.975", "N 0.355 0.743 2.495", "Si 0.188 -0.948 3.183", "O 0.934 -1.251 -0.803", "O -2.118 0.494 -1.303", "P -2.217 0.191 0.266", "O -3.736 -0.187 0.448", "O -1.298 -0.965 0.609", "O -1.938 1.442 1.066", "O -0.298 3.263 -0.123", "O -4.404 -2.581 -0.353", "O -2.078 -3.538 0.663", "H 0.298 2.072 -1.112", "H 2.744 1.569 0.332", "H 3.713 -0.718 -1.983", "H 2.517 -0.511 -3.276", "H 4.354 2.309 -1.818", "H 4.989 1.181 -3.848", "H 2.915 2.401 -3.745", "H 1.104 0.799 1.769", "H -1.230 -1.157 3.511", "H 0.751 -1.895 2.212", "H 1.012 -0.908 4.411", "H -4.016 -1.106 0.119", "H 0.090 -1.220 -0.272", "H -1.194 0.737 -1.577", "H 0.585 1.437 3.216", "H -0.528 1.069 2.020", "H -0.930 2.678 0.368", "H 0.354 3.542 0.538", "H -5.168 -2.924 0.136", "H -3.619 -3.082 -0.007", "H -1.732 -2.608 0.651", "H -1.521 -4.025 0.037"]}, "run_times": ["search by a learned potential (OrbMol-v2) plus a model of solvation (38 atoms): 770 s on 32 vCPUs (AMD EPYC).", "convergence of saddles, with the descents to their ends, by B3LYP-D4 in C-PCM water, in PySCF, 3 runs (38 atoms): 1,184 to 1,347 s each on 16 vCPUs (AMD EPYC, Intel Xeon).", "relaxation of the lowest candidates by B3LYP-D4 in C-PCM water, in PySCF, 5 runs (38 atoms): 98 to 812 s each on 16 vCPUs (AMD EPYC, Intel Xeon).", "vibrations by B3LYP-D4 in C-PCM water, in PySCF, 14 runs (38 atoms): 744 to 1,284 s each on 32 vCPUs (AMD EPYC, Intel Xeon).", "search by a learned potential (OrbMol-v2) plus a model of solvation, 3 runs (14 to 20 atoms): 36 to 636 s each on 16 vCPUs (AMD EPYC, Intel Xeon).", "relaxation of the lowest candidates by B3LYP-D4 in C-PCM water, in PySCF, 2 runs (18 to 20 atoms): 182 to 223 s each on 8 vCPUs (AMD EPYC).", "vibrations by B3LYP-D4 in C-PCM water, in PySCF, 2 runs (18 to 20 atoms): 230 to 343 s each on 16 vCPUs (AMD EPYC, Intel Xeon).", "search by a learned potential (OrbMol-v2) plus a model of solvation, 2 runs (3 to 7 atoms): 10 to 22 s each on 4 vCPUs (AMD EPYC).", "relaxation of the lowest candidates by B3LYP-D4 in C-PCM water, in PySCF, 3 runs (3 to 14 atoms): 17 to 429 s each on 4 vCPUs (AMD EPYC).", "vibrations by B3LYP-D4 in C-PCM water, in PySCF, 3 runs (3 to 14 atoms): 7 to 440 s each on 4 vCPUs (AMD EPYC).", "def2-TZVPD single points in PySCF, in four functionals in SMD water, and in ωB97M-V also in C-PCM and a vacuum, 7 runs (38 atoms): 1,185 to 1,824 s each on 8 vCPUs (AMD EPYC, Intel Xeon).", "def2-TZVPD single points in PySCF, in four functionals in SMD water, and in ωB97M-V also in C-PCM and a vacuum, 5 runs (3 to 20 atoms): 18 to 464 s each on 4 vCPUs (AMD EPYC, Intel Xeon)."]}